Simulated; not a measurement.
{"formula": "KHf4CN4", "space_group": "R-3m", "property": "Bader charges", "method": {"name": "r²SCAN, with Bader's analysis of the density", "program": "our DFT code", "known_error": "In our tests on over 100 crystals, our DFT code's and VASP's mean charges of an element differed by 0.01 e in the median, and by about 0.3 e at most, in perchlorates, where our DFT code's match a calculation with all the electrons."}, "notes": ["Sites are numbered by element in the order of the structure's list, and are given only where an element's atoms differ by 0.05 e or more.", "A Bader charge is not an oxidation state: in a salt it's usually smaller, and in an alloy it also counts how the atoms share the space.", "Our own script averages the atoms' charges, and gives any maximum of the density on a bond between two like atoms of a non-metal or metalloid to those atoms.", "Electrons between the atoms, as in an electride, count as an atom's unless the density has a maximum there.", "The values leave out spin–orbit coupling."], "values": {"mean_charges_e": {"K": 0.78, "Hf": 2.22, "C": -2.23, "N": -1.86}, "charges_of_unlike_sites_e": {"Hf1": 2.1, "Hf2": 2.35, "N1": -1.92, "N2": -1.8}, "mean_basin_volumes_Å3": {"K": 17.3, "Hf": 10.9, "C": 13.6, "N": 14.2}}, "structure": {"cell": {"a": 3.248, "c": 43.108}, "sites": [["K", "3a", 0, 0, 0], ["Hf", "6c", 0, 0, 0.1967], ["Hf", "6c", 0, 0, 0.4055], ["C", "3b", 0, 0, 0.5], ["N", "6c", 0, 0, 0.1051], ["N", "6c", 0, 0, 0.2837]], "relaxed_in": "r²SCAN", "starting_structure": "a calculated one, made by putting other elements into a structure from the Materials Project or the Crystallography Open Database and relaxing it with the learned potential PET-OMat"}, "ground_state": {"method": "r²SCAN", "program": "our DFT code", "energy_above_hull_meV_per_atom": 6, "magnetic_order": "none"}, "run_times": {"this_property": ["Our DFT code, r²SCAN single point with Bader charges (10 atoms, 675 k-points): 38 s on 4 vCPUs (Intel Xeon)."]}}